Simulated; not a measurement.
{"formula": "CaRu2Al10", "space_group": "Cmcm", "property": "Bader charges", "method": {"name": "r²SCAN, with Bader's analysis of the density", "program": "our DFT code", "known_error": "In our tests on over 100 crystals, our DFT code's and VASP's mean charges of an element differed by 0.01 e in the median, and by about 0.3 e at most, in perchlorates, where our DFT code's match a calculation with all the electrons."}, "notes": ["Sites are numbered by element in the order of the structure's list, and are given only where an element's atoms differ by 0.05 e or more.", "A Bader charge is not an oxidation state: in a salt it's usually smaller, and in an alloy it also counts how the atoms share the space.", "Our own script averages the atoms' charges, and gives any maximum of the density on a bond between two like atoms of a non-metal or metalloid to those atoms.", "Electrons between the atoms, as in an electride, count as an atom's unless the density has a maximum there."], "values": {"mean_charges_e": {"Ca": 1.32, "Ru": -5.21, "Al": 0.91}, "charges_of_unlike_sites_e": {"Al1": 1.2, "Al2": 0.83, "Al3": 0.87, "Al4": 0.68, "Al5": 0.96}, "mean_basin_volumes_Å3": {"Ca": 13.2, "Ru": 37.8, "Al": 12.2}}, "structure": {"cell": {"a": 9.063, "b": 10.247, "c": 9.089}, "sites": [["Ca", "4c", 0, 0.1244, 0.25], ["Ru", "8d", 0.25, 0.25, 0], ["Al", "8e", 0.2267, 0, 0], ["Al", "8f", 0, 0.1578, 0.5997], ["Al", "8f", 0, 0.3763, 0.0463], ["Al", "8g", 0.151, 0.6291, 0.25], ["Al", "8g", 0.2255, 0.3634, 0.25]], "relaxed_in": "r²SCAN", "starting_structure": "a calculated one from the Alexandria database"}, "ground_state": {"method": "r²SCAN", "program": "our DFT code", "energy_above_hull_meV_per_atom": 0, "magnetic_order": "none"}, "run_times": {"this_property": ["Our DFT code, r²SCAN single point with Bader charges (26 atoms, 240 k-points): 59 s on 16 vCPUs (AMD EPYC)."]}}